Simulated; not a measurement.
{"formula": "Sc2CuIn8", "space_group": "P4/mmm", "property": "orbital make-up of the electronic states", "method": {"name": "r²SCAN, with Löwdin's projections of the states", "program": "our DFT code", "known_error": "In our tests on 61 crystals, our DFT code and VASP agreed within 0.05 eV on a centre and 1 point on a share nine times in ten, but another choice of orbitals often changes a share by 10 to 60% of itself, and typically moves a centre by 0.1 eV, or by 0.3 for an early metal's d and 0.7 for a metal's p."}, "notes": ["Our DFT code projects the states on free atoms' orbitals, made orthogonal by Löwdin's method, and our own script averages over energy, so counts and shares are approximate.", "A shell's centre is the mean energy of the middle 80% of its filled states, over all its element's atoms, and its marks are the means around their 10% and 90% points. Its count includes its share of the bonds, so a formally empty shell has one too.", "Energies are from the Fermi level, and states are counted down to −12 eV, or −17 for Sc 3d, In 5s and In 5p. A shell may have gaps between its marks, so its centre is a mean and needn't be a level. Weight in a distant band can pull a mark far out, and the centre too.", "Densities of states are of both spins, and are converged to about 5%, except beside narrow peaks and in dips. Those at the Fermi level are averaged over about 0.1 eV, so beside a steep edge they take in its tail.", "The rest of the states lies in shells that aren't named, such as most elements' outer s, or in no orbital, as between the atoms. Most metals' empty p shells aren't projected on, so their neighbours' counts and shares take in part of that weight.", "The d shell of Sc is wide enough to take in part of the neighbours' states, so its weight in the filled states and at the Fermi level can be too high.", "These states are calculated without spin–orbit coupling, which would split In 5p."], "values": {"filled_shells": {"Sc 3d": {"electrons_per_atom": 2.0, "centre_eV": -1.85, "lower_mark_eV": -5.3, "upper_mark_eV": -0.3}, "Cu 3d": {"electrons_per_atom": 9.7, "centre_eV": -3.8, "lower_mark_eV": -4.5, "upper_mark_eV": -3.0}, "In 5s": {"electrons_per_atom": 1.1, "centre_eV": -5.78, "lower_mark_eV": -9.1, "upper_mark_eV": -1.6}, "In 5p": {"electrons_per_atom": 2.1, "centre_eV": -3.62, "lower_mark_eV": -7.9, "upper_mark_eV": -0.9}}, "states_at_the_fermi_level_per_eV_per_atom": 0.39, "mean_states_per_eV_per_atom_in_ranges_from_the_fermi_level": {"−1.5 to 0 eV": 0.38, "−0.3 to 0 eV": 0.36, "0 to 0.3 eV": 0.44, "0 to 1.5 eV": 0.57}, "shares_at_the_fermi_level_percent": {"In 5p": 43, "Sc 3d": 32, "In 5s": 18, "Cu 3d": 2, "the rest": 5}, "states_at_the_fermi_level_per_eV_per_atom_of_its_element": {"Sc 3d": 0.69, "Cu 3d": 0.1, "In 5s": 0.093, "In 5p": 0.23}}, "structure": {"cell": {"a": 4.561, "c": 11.764}, "sites": [["Sc", "2g", 0, 0, 0.3151], ["Cu", "1a", 0, 0, 0], ["In", "2e", 0, 0.5, 0.5], ["In", "2h", 0.5, 0.5, 0.3098], ["In", "4i", 0, 0.5, 0.1281]], "relaxed_in": "r²SCAN", "starting_structure": "a calculated one from the Alexandria database"}, "ground_state": {"method": "r²SCAN", "program": "our DFT code", "energy_above_hull_meV_per_atom": 25, "magnetic_order": "none"}, "notes_on_the_results": {"notes": ["Within 1.5 eV of the Fermi level the density of states, per eV and atom and averaged over about 0.1 eV, is highest (1.13) at the upper end of that range. Within 1.5 eV of the Fermi level it is lowest (0.35) at −0.15 eV."]}, "run_times": {"this_property": ["Our DFT code, r²SCAN single point with density of states (11 atoms, 192 k-points, 1,350-point k-mesh for the density of states): 23 s on 16 vCPUs (AMD EPYC)."]}}